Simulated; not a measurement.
{"formula": "MgIrPdZn", "space_group": "F-43m", "property": "Mössbauer parameters", "of": {"nucleus": "193Ir"}, "method": {"name": "r²SCAN", "program": "dft", "known_error": "In our tests its isomer shifts missed 7 measured ones by 0.12 mm/s on average, of a range of 2.5, but none was in an alloy."}, "notes": ["The parameters are for atoms at rest. They are calculated with harder PAW data than usual. Velocities are for the γ ray of 73 keV.", "The isomer shift is against Ir metal, from the density at the nucleus by a straight line that is fitted to the measured shifts of 7 sites. So few sites make the known error itself unsure, and five of them are complex ions, which we calculated in salts of our own choice.", "The values leave out spin–orbit coupling."], "values": {"sites": {"Ir": {"isomer_shift_mm_per_s": -0.86, "quadrupole_splitting_mm_per_s": 0}}}, "structure": {"cell": {"a": 6.111}, "sites": [["Mg", "4a", 0, 0, 0], ["Ir", "4c", 0.25, 0.25, 0.25], ["Pd", "4d", 0.75, 0.75, 0.75], ["Zn", "4b", 0.5, 0.5, 0.5]], "relaxed_in": "r²SCAN", "starting_structure": "a calculated one from the Alexandria database"}, "ground_state": {"method": "r²SCAN", "program": "dft", "energy_above_hull_meV_per_atom": 50, "magnetic_order": "none"}, "notes_on_the_results": {"notes": ["By Löwdin's projections, Ir's d orbitals hold 8.67 electrons. These counts move charge from anions to cations, so they compare only between sites with like neighbours, and to about 0.03 electron."]}, "run_times": {"this_property": ["r²SCAN single point with electric field gradients, 2 runs (4 atoms, 800 eV cutoff): 79 s (19×19×19 k-mesh) and 3.2 min (26×26×26 k-mesh) on 4 vCPUs (Intel Xeon).", "r²SCAN single point (4 atoms, 15×15×15 k-mesh): 23 s on 4 vCPUs (Intel Xeon).", "Together these used 19 vCPU-minutes."]}}